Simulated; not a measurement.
{"series": "Hyperfine couplings: oxygen vacancies in amorphous In–Ga–Zn oxide (In:Ga:Zn = 1:4:1)", "what_changes": "the site", "about": "These values are gathered from the members' own records, and the series may have further members that aren't given here. A pair of members is compared in the methods that have both. The methods disagree on it if two put it in opposite orders, each by more than any stated margin, and it's otherwise too close to tell if one is within that margin. Signs are counted likewise. A percentage is null where the mean size is within the margin. Agreement between methods doesn't show that they're right.", "quantities": [{"quantity": "the standard deviation of the whole ESR pattern at charge +1, in mT", "methods_and_checks": ["Plane-wave PAW DFT in VASP 6.6.1, with the potentials In_d, Ga_d_GW, Zn, O and H, at 450 eV, in a periodic amorphous cell of about 72 metal atoms, made self-consistent at the one k-point (¼, ¼, ¼). Each run begins with a rough one in PBEsol, which in a charged cell gives a BRMIX warning, as it starts from neutral atoms. Every run is a single point at a structure that r²SCAN relaxed in our DFT code, in a cell that a learned potential had quenched. A defect's structure is a minimum from a search about one site. It needn't be the lowest there, nor its charge the stable one. The cell has one defect for about 100 O, and a uniform background cancels any charge. Its O are matched to the perfect film's by the least movement, which also names any vacant site, and a distance from the defect is from the nearest of that site and its H. r²SCAN and LAK are meta-GGAs, and HSE06 is a screened hybrid. A hyperfine coupling, as ESR or ENDOR sees it, is between the cell's one unpaired electron and a nucleus, with the atoms at rest, scalar relativity and no spin–orbit coupling. It has an isotropic (Fermi contact) part and a dipolar one, and its principal values include both. The core's polarisation is included for O, and left out for the metals. The nuclear g-factors are 5.586 for ¹H, −0.758 for ¹⁷O, 1.231 for ¹¹⁵In, 1.344 for ⁶⁹Ga and 0.350 for ⁶⁷Zn, from PySCF's table. An atom's spin is that within its own sphere, so the atoms' spins add up to less than one, and H's small sphere holds only about 37% of a neutral H atom's. The spread is the share of the atoms over which the spin lies, by the participation ratio of their spins' sizes. The pattern's standard deviation is that in field of all the ESR lines together, resolved splittings included, from the couplings of all the cell's In, Ga and H, taken as those isotopes, over all directions, at a g of 2 and in a much greater field. It isn't one line's width, and where one nucleus gives most of it, ESR may see separate lines. In, Ga and Zn count as bonded to O within 2.65, 2.35 and 2.5 Å, and to H within 2.45, 2.2 and 2.25, and H to O within 1.3. Such a form is almost never the stable one, and many sites have none. Of about 2,100, 99% lay over the mean of the two neighbouring charges in HSE06, and a neutral H atom by 1.7 to 3.2 eV. In eight small radicals in r²SCAN, each element's largest principal values were on average within 3% of those of PySCF with all electrons. In another, whose spin lies in a p orbital of O, r²SCAN's isotropic part there was 50% too large, and HSE06's 4%. At a Zn with spin in its d shell, the core's term that is left out can exceed the isotropic coupling. In six defects' cells in r²SCAN, four k-points moved the largest isotropic coupling by at most 3%, though in three the gap closed, so a larger cell, which wasn't tried, might not hold the electron so. LAK's and HSE06's values are at r²SCAN's structure, and would differ at their own. No second code has repeated a film. Against the largest principal values at ten nuclei, of interstitial Zn in ZnSe, H in CaF₂, muonium in MgO and the radicals ZnH, GaO and InO, HSE06's median miss was 5%, with eight within 30%, which passes our bars of 15% and three quarters. r²SCAN's was 5%, and LAK's 6%. But the only Ga and In among them, in GaO and InO, were 46 and 68% too small in HSE06, 30 and 44% in r²SCAN, and 10 and 12% in LAK. We found no measured coupling of a vacancy, or in a film."], "members": [{"member": "cell 1, site 108", "r²SCAN": 50.8, "LAK": 48.4, "HSE06": 50.8}, {"member": "cell 1, site 158", "r²SCAN": 103.0, "LAK": 104.7, "HSE06": 103.6}, {"member": "cell 1, site 78", "note": "Its form lies over another that a wider search found at its site.", "r²SCAN": 851.9, "LAK": 871.0, "HSE06": 887.9}, {"member": "cell 1, site 78, from a later search", "r²SCAN": 694.8, "LAK": 714.0, "HSE06": 731.8}, {"member": "cell 1, site 95", "r²SCAN": 82.3, "LAK": 83.7, "HSE06": 83.4}, {"member": "cell 2, site 112", "note": "Its form is shallow in r²SCAN, and may ionise in a larger cell.", "r²SCAN": 96.7, "LAK": 100.6, "HSE06": 98.7}, {"member": "cell 2, site 131", "r²SCAN": 181.2, "LAK": 169.9, "HSE06": 194.0}, {"member": "cell 2, site 164", "r²SCAN": 121.9, "LAK": 127.6, "HSE06": 124.4}, {"member": "cell 2, site 75", "note": "Its form lies over another that a wider search found at its site.", "r²SCAN": 49.5, "LAK": 48.0, "HSE06": 49.2}, {"member": "cell 2, site 75, from a later search", "r²SCAN": 119.1, "LAK": 115.8, "HSE06": 122.7}, {"member": "cell 3, site 107", "r²SCAN": 54.5, "LAK": 53.5, "HSE06": 52.4}, {"member": "cell 3, site 129", "r²SCAN": 136.5, "LAK": 143.1, "HSE06": 138.1}, {"member": "cell 3, site 72", "r²SCAN": 104.4, "LAK": 105.2, "HSE06": 107.0}, {"member": "cell 4, site 108", "note": "Its form is shallow in r²SCAN, and may ionise in a larger cell.", "r²SCAN": 135.4, "LAK": 140.3, "HSE06": 141.2}, {"member": "cell 4, site 112", "r²SCAN": 95.9, "LAK": 98.5, "HSE06": 100.2}, {"member": "cell 4, site 149", "r²SCAN": 69.5, "LAK": 71.0, "HSE06": 70.8}, {"member": "cell 4, site 159", "r²SCAN": 101.3, "LAK": 90.6, "HSE06": 102.7}, {"member": "cell 5, site 133", "r²SCAN": 74.7, "LAK": 74.9, "HSE06": 74.8}, {"member": "cell 5, site 136", "r²SCAN": 201.3, "LAK": 190.9, "HSE06": 212.8}, {"member": "cell 5, site 144", "note": "Its form lies over another that a wider search found at its site.", "r²SCAN": 34.6, "LAK": 34.2, "HSE06": 36.6}, {"member": "cell 5, site 144, from a later search", "r²SCAN": 80.5, "LAK": 80.1, "HSE06": 79.6}, {"member": "cell 6, site 131", "note": "Its form is shallow in r²SCAN, and may ionise in a larger cell.", "r²SCAN": 81.5, "LAK": 85.8, "HSE06": 83.0}, {"member": "cell 6, site 136", "r²SCAN": 194.5, "LAK": 188.8, "HSE06": 210.4}, {"member": "cell 6, site 145", "r²SCAN": 62.7, "LAK": 62.3, "HSE06": 62.8}, {"member": "cell 7, site 128", "r²SCAN": 59.4, "LAK": 59.5, "HSE06": 59.8}, {"member": "cell 7, site 170", "note": "Its form lies over another that a wider search found at its site.", "r²SCAN": 59.1, "LAK": 58.7, "HSE06": 57.6}, {"member": "cell 7, site 170, from a later search", "r²SCAN": 71.2, "LAK": 73.1, "HSE06": 73.3}, {"member": "cell 7, site 89", "r²SCAN": 98.5, "LAK": 101.9, "HSE06": 100.3}, {"member": "cell 8, site 169", "note": "Its form lies over another that a wider search found at its site.", "r²SCAN": 126.2, "LAK": 119.5, "HSE06": 132.5}, {"member": "cell 8, site 169, from a later search", "r²SCAN": 374.1, "LAK": 377.1, "HSE06": 404.5}, {"member": "cell 8, site 73", "r²SCAN": 110.7, "LAK": 113.5, "HSE06": 112.6}, {"member": "cell 8, site 91", "r²SCAN": 437.5, "LAK": 429.9, "HSE06": 458.8}], "agreement": {"margin": 1.0, "all methods": {"on_each_member's_sign": {"agree": 32, "disagree": 0}, "on_each_pair's_order": {"agree": 483, "disagree": 6, "too_close_to_tell": 7}}, "LAK against r²SCAN": {"on_each_member's_sign": {"agree": 32, "disagree": 0}, "on_each_pair's_order": {"agree": 486, "disagree": 4, "too_close_to_tell": 6}, "mean_difference": 0.653, "mean_absolute_difference_as_percent_of_the_mean_size": 2.8, "mean_absolute_difference_in_changes_between_members_as_percent_of_their_mean_size": 4.7}, "HSE06 against r²SCAN": {"on_each_member's_sign": {"agree": 32, "disagree": 0}, "on_each_pair's_order": {"agree": 489, "disagree": 1, "too_close_to_tell": 6}, "mean_difference": 6.35, "mean_absolute_difference_as_percent_of_the_mean_size": 4.2, "mean_absolute_difference_in_changes_between_members_as_percent_of_their_mean_size": 6.4}}}, {"quantity": "⁶⁹Ga's isotropic coupling at the metal with the most spin at charge +1, in MHz", "methods_and_checks": ["Plane-wave PAW DFT in VASP 6.6.1, with the potentials In_d, Ga_d_GW, Zn, O and H, at 450 eV, in a periodic amorphous cell of about 72 metal atoms, made self-consistent at the one k-point (¼, ¼, ¼). Each run begins with a rough one in PBEsol, which in a charged cell gives a BRMIX warning, as it starts from neutral atoms. Every run is a single point at a structure that r²SCAN relaxed in our DFT code, in a cell that a learned potential had quenched. A defect's structure is a minimum from a search about one site. It needn't be the lowest there, nor its charge the stable one. The cell has one defect for about 100 O, and a uniform background cancels any charge. Its O are matched to the perfect film's by the least movement, which also names any vacant site, and a distance from the defect is from the nearest of that site and its H. r²SCAN and LAK are meta-GGAs, and HSE06 is a screened hybrid. A hyperfine coupling, as ESR or ENDOR sees it, is between the cell's one unpaired electron and a nucleus, with the atoms at rest, scalar relativity and no spin–orbit coupling. It has an isotropic (Fermi contact) part and a dipolar one, and its principal values include both. The core's polarisation is included for O, and left out for the metals. The nuclear g-factors are 5.586 for ¹H, −0.758 for ¹⁷O, 1.231 for ¹¹⁵In, 1.344 for ⁶⁹Ga and 0.350 for ⁶⁷Zn, from PySCF's table. An atom's spin is that within its own sphere, so the atoms' spins add up to less than one, and H's small sphere holds only about 37% of a neutral H atom's. The spread is the share of the atoms over which the spin lies, by the participation ratio of their spins' sizes. The pattern's standard deviation is that in field of all the ESR lines together, resolved splittings included, from the couplings of all the cell's In, Ga and H, taken as those isotopes, over all directions, at a g of 2 and in a much greater field. It isn't one line's width, and where one nucleus gives most of it, ESR may see separate lines. In, Ga and Zn count as bonded to O within 2.65, 2.35 and 2.5 Å, and to H within 2.45, 2.2 and 2.25, and H to O within 1.3. Such a form is almost never the stable one, and many sites have none. Of about 2,100, 99% lay over the mean of the two neighbouring charges in HSE06, and a neutral H atom by 1.7 to 3.2 eV. In eight small radicals in r²SCAN, each element's largest principal values were on average within 3% of those of PySCF with all electrons. In another, whose spin lies in a p orbital of O, r²SCAN's isotropic part there was 50% too large, and HSE06's 4%. At a Zn with spin in its d shell, the core's term that is left out can exceed the isotropic coupling. In six defects' cells in r²SCAN, four k-points moved the largest isotropic coupling by at most 3%, though in three the gap closed, so a larger cell, which wasn't tried, might not hold the electron so. LAK's and HSE06's values are at r²SCAN's structure, and would differ at their own. No second code has repeated a film. Against the largest principal values at ten nuclei, of interstitial Zn in ZnSe, H in CaF₂, muonium in MgO and the radicals ZnH, GaO and InO, HSE06's median miss was 5%, with eight within 30%, which passes our bars of 15% and three quarters. r²SCAN's was 5%, and LAK's 6%. But the only Ga and In among them, in GaO and InO, were 46 and 68% too small in HSE06, 30 and 44% in r²SCAN, and 10 and 12% in LAK. We found no measured coupling of a vacancy, or in a film."], "members": [{"member": "cell 1, site 108, Ga 34 (3 O)", "r²SCAN": 1139.0, "LAK": 1137.0, "HSE06": 1139.0}, {"member": "cell 1, site 158, Ga 25 (3 O)", "r²SCAN": 2572.0, "LAK": 2615.0, "HSE06": 2588.0}, {"member": "cell 1, site 95, Ga 44 (3 O)", "r²SCAN": 1987.0, "LAK": 2042.0, "HSE06": 2034.0}, {"member": "cell 2, site 112, Ga 22 (4 O)", "note": "Its form is shallow in r²SCAN, and may ionise in a larger cell.", "r²SCAN": 2323.0, "LAK": 2457.0, "HSE06": 2403.0}, {"member": "cell 2, site 131, Ga 29 (3 O)", "r²SCAN": 1297.0, "LAK": 1305.0, "HSE06": 1267.0}, {"member": "cell 2, site 164, Ga 13 (3 O)", "r²SCAN": 3041.0, "LAK": 3187.0, "HSE06": 3105.0}, {"member": "cell 2, site 75, Ga 46 (3 O)", "note": "Its form lies over another that a wider search found at its site.", "r²SCAN": 929.0, "LAK": 902.0, "HSE06": 923.0}, {"member": "cell 2, site 75, from a later search, Ga 46 (3 O)", "r²SCAN": 2407.0, "LAK": 2468.0, "HSE06": 2437.0}, {"member": "cell 3, site 107, Ga 40 (3 O)", "r²SCAN": 1032.0, "LAK": 1028.0, "HSE06": 1006.0}, {"member": "cell 3, site 129, Ga 36 (3 O)", "r²SCAN": 3405.0, "LAK": 3574.0, "HSE06": 3447.0}, {"member": "cell 3, site 72, Ga 47 (4 O)", "r²SCAN": 2427.0, "LAK": 2512.0, "HSE06": 2544.0}, {"member": "cell 4, site 108, Ga 21 (4 O)", "note": "Its form is shallow in r²SCAN, and may ionise in a larger cell.", "r²SCAN": 3353.0, "LAK": 3486.0, "HSE06": 3511.0}, {"member": "cell 4, site 112, Ga 53 (4 O)", "r²SCAN": 2391.0, "LAK": 2459.0, "HSE06": 2502.0}, {"member": "cell 4, site 149, Ga 48 (3 O)", "r²SCAN": 1732.0, "LAK": 1772.0, "HSE06": 1767.0}, {"member": "cell 4, site 159, Ga 43 (4 O)", "r²SCAN": 1402.0, "LAK": 1471.0, "HSE06": 1389.0}, {"member": "cell 5, site 133, Ga 59 (3 O)", "r²SCAN": 1771.0, "LAK": 1805.0, "HSE06": 1797.0}, {"member": "cell 5, site 136, Ga 27 (3 O)", "r²SCAN": 1093.0, "LAK": 1100.0, "HSE06": 1079.0}, {"member": "cell 5, site 144, from a later search, Ga 21 (3 O)", "r²SCAN": 1941.0, "LAK": 1949.0, "HSE06": 1936.0}, {"member": "cell 6, site 131, Ga 44 (3 O)", "note": "Its form is shallow in r²SCAN, and may ionise in a larger cell.", "r²SCAN": 1966.0, "LAK": 2108.0, "HSE06": 2035.0}, {"member": "cell 6, site 145, Ga 42 (3 O)", "r²SCAN": 1343.0, "LAK": 1341.0, "HSE06": 1349.0}, {"member": "cell 7, site 128, Ga 24 (3 O)", "r²SCAN": 1367.0, "LAK": 1381.0, "HSE06": 1379.0}, {"member": "cell 7, site 170, Ga 27 (3 O)", "note": "Its form lies over another that a wider search found at its site.", "r²SCAN": 1345.0, "LAK": 1350.0, "HSE06": 1316.0}, {"member": "cell 7, site 170, from a later search, Ga 22 (3 O)", "r²SCAN": 1770.0, "LAK": 1820.0, "HSE06": 1826.0}, {"member": "cell 7, site 89, Ga 30 (4 O)", "r²SCAN": 2421.0, "LAK": 2524.0, "HSE06": 2478.0}, {"member": "cell 8, site 169, Ga 58 (4 O)", "note": "Its form lies over another that a wider search found at its site.", "r²SCAN": 1806.0, "LAK": 1852.0, "HSE06": 1832.0}, {"member": "cell 8, site 73, Ga 43 (3 O)", "r²SCAN": 2760.0, "LAK": 2833.0, "HSE06": 2810.0}], "agreement": {"margin": 10.0, "all methods": {"on_each_member's_sign": {"agree": 26, "disagree": 0}, "on_each_pair's_order": {"agree": 315, "disagree": 5, "too_close_to_tell": 5}}, "LAK against r²SCAN": {"on_each_member's_sign": {"agree": 26, "disagree": 0}, "on_each_pair's_order": {"agree": 319, "disagree": 1, "too_close_to_tell": 5}, "mean_difference": 56.1, "mean_absolute_difference_as_percent_of_the_mean_size": 3.0, "mean_absolute_difference_in_changes_between_members_as_percent_of_their_mean_size": 7.6}, "HSE06 against r²SCAN": {"on_each_member's_sign": {"agree": 26, "disagree": 0}, "on_each_pair's_order": {"agree": 316, "disagree": 3, "too_close_to_tell": 6}, "mean_difference": 33.8, "mean_absolute_difference_as_percent_of_the_mean_size": 2.2, "mean_absolute_difference_in_changes_between_members_as_percent_of_their_mean_size": 6.6}}}, {"quantity": "¹¹⁵In's isotropic coupling at the metal with the most spin at charge +1, in MHz", "methods_and_checks": ["Plane-wave PAW DFT in VASP 6.6.1, with the potentials In_d, Ga_d_GW, Zn, O and H, at 450 eV, in a periodic amorphous cell of about 72 metal atoms, made self-consistent at the one k-point (¼, ¼, ¼). Each run begins with a rough one in PBEsol, which in a charged cell gives a BRMIX warning, as it starts from neutral atoms. Every run is a single point at a structure that r²SCAN relaxed in our DFT code, in a cell that a learned potential had quenched. A defect's structure is a minimum from a search about one site. It needn't be the lowest there, nor its charge the stable one. The cell has one defect for about 100 O, and a uniform background cancels any charge. Its O are matched to the perfect film's by the least movement, which also names any vacant site, and a distance from the defect is from the nearest of that site and its H. r²SCAN and LAK are meta-GGAs, and HSE06 is a screened hybrid. A hyperfine coupling, as ESR or ENDOR sees it, is between the cell's one unpaired electron and a nucleus, with the atoms at rest, scalar relativity and no spin–orbit coupling. It has an isotropic (Fermi contact) part and a dipolar one, and its principal values include both. The core's polarisation is included for O, and left out for the metals. The nuclear g-factors are 5.586 for ¹H, −0.758 for ¹⁷O, 1.231 for ¹¹⁵In, 1.344 for ⁶⁹Ga and 0.350 for ⁶⁷Zn, from PySCF's table. An atom's spin is that within its own sphere, so the atoms' spins add up to less than one, and H's small sphere holds only about 37% of a neutral H atom's. The spread is the share of the atoms over which the spin lies, by the participation ratio of their spins' sizes. The pattern's standard deviation is that in field of all the ESR lines together, resolved splittings included, from the couplings of all the cell's In, Ga and H, taken as those isotopes, over all directions, at a g of 2 and in a much greater field. It isn't one line's width, and where one nucleus gives most of it, ESR may see separate lines. In, Ga and Zn count as bonded to O within 2.65, 2.35 and 2.5 Å, and to H within 2.45, 2.2 and 2.25, and H to O within 1.3. Such a form is almost never the stable one, and many sites have none. Of about 2,100, 99% lay over the mean of the two neighbouring charges in HSE06, and a neutral H atom by 1.7 to 3.2 eV. In eight small radicals in r²SCAN, each element's largest principal values were on average within 3% of those of PySCF with all electrons. In another, whose spin lies in a p orbital of O, r²SCAN's isotropic part there was 50% too large, and HSE06's 4%. At a Zn with spin in its d shell, the core's term that is left out can exceed the isotropic coupling. In six defects' cells in r²SCAN, four k-points moved the largest isotropic coupling by at most 3%, though in three the gap closed, so a larger cell, which wasn't tried, might not hold the electron so. LAK's and HSE06's values are at r²SCAN's structure, and would differ at their own. No second code has repeated a film. Against the largest principal values at ten nuclei, of interstitial Zn in ZnSe, H in CaF₂, muonium in MgO and the radicals ZnH, GaO and InO, HSE06's median miss was 5%, with eight within 30%, which passes our bars of 15% and three quarters. r²SCAN's was 5%, and LAK's 6%. But the only Ga and In among them, in GaO and InO, were 46 and 68% too small in HSE06, 30 and 44% in r²SCAN, and 10 and 12% in LAK. We found no measured coupling of a vacancy, or in a film."], "members": [{"member": "cell 1, site 78, In 11 (4 O)", "note": "Its form lies over another that a wider search found at its site.", "r²SCAN": 8301.0, "LAK": 8488.0, "HSE06": 8652.0}, {"member": "cell 1, site 78, from a later search, In 11 (3 O)", "r²SCAN": 6768.0, "LAK": 6956.0, "HSE06": 7130.0}, {"member": "cell 6, site 136, In 3 (5 O)", "r²SCAN": 1869.0, "LAK": 1812.0, "HSE06": 2025.0}, {"member": "cell 8, site 169, from a later search, In 5 (5 O)", "r²SCAN": 3638.0, "LAK": 3669.0, "HSE06": 3937.0}, {"member": "cell 8, site 91, In 0 (4 O)", "r²SCAN": 4262.0, "LAK": 4187.0, "HSE06": 4469.0}], "agreement": {"margin": 10.0, "all methods": {"on_each_member's_sign": {"agree": 5, "disagree": 0}, "on_each_pair's_order": {"agree": 10, "disagree": 0}}, "LAK against r²SCAN": {"on_each_member's_sign": {"agree": 5, "disagree": 0}, "on_each_pair's_order": {"agree": 10, "disagree": 0}, "mean_difference": 54.8, "mean_absolute_difference_as_percent_of_the_mean_size": 2.2, "mean_absolute_difference_in_changes_between_members_as_percent_of_their_mean_size": 4.8}, "HSE06 against r²SCAN": {"on_each_member's_sign": {"agree": 5, "disagree": 0}, "on_each_pair's_order": {"agree": 10, "disagree": 0}, "mean_difference": 275.0, "mean_absolute_difference_as_percent_of_the_mean_size": 5.5, "mean_absolute_difference_in_changes_between_members_as_percent_of_their_mean_size": 3.5}}}]}